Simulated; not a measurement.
{"material": "amorphous SiO₂/largely crystalline HfO₂ with an oxide layer of 75% W and 25% Rb", "family": "dipole layers between amorphous silica and largely crystalline hafnia", "design": {"dopant": "W", "codopant": "Rb", "share": 25}, "added_cations_1e14_per_cm2": {"Rb": 1.81, "W": 5.44}, "method": "Learned potentials made this structure. NEP89 quenched the two films, and PET-MAD relaxed them, and then, with every mass set to 25 u, melted the middle of the stack at 5000 K, held it at 3200 K for 4.5 ps, cooled it to 1400 K in 9 ps and then to 100 K, and relaxed it. r²SCAN at 500 eV (PAW, Γ point, dipole correction) then relaxed it for up to 12 steps, towards 0.12 eV/Å. Atoms tagged 0 stayed where the potentials put them, and those tagged 2 moved as one body. The undoped stacks' and crystalline oxides' values were calculated beforehand in the DFT code, with the same PAW files. A threshold shift is the vacuum step of a blank, which is the same stack with a layer of HfO₂, less this stack's.", "check_against_measurements": "This method missed its check: for six elements, differences between mean shifts were 0.32 V off, where 0.25 was allowed and predicting no change gives 0.44. That supports a large change's direction, and not its size. The other quantities are unchecked. No measured shift was compared for Rb. No measured shift was compared for W.", "limits": "There is no silicon channel, gate metal or fixed charge, and the layer was put at the interface by hand. The potentials have no explicit long-range electrostatics. PET-MAD's energies favour large dipoles more than r²SCAN's do, so it probably exaggerates differences between layers. The slab's free faces can set its gap. The melt's height is fixed by an assumed volume for each oxide, which the added thickness mostly repeats.", "note": "This is one small glass. Its step scatters from glass to glass by 0.6 to 1.2 V, depending on the layer, so only the mean of many is a prediction. A state's shares are as the DFT code divides it among the atoms, and another division would give other shares.", "zero_of_the_shifts": "The blank only adds HfO₂ to HfO₂, which should shift nothing, yet its vacuum step lies 0.26 ± 0.05 V from that of the stack with no layer, for an unknown cause. So the zero of these shifts is unsure by about that much, and those from the blank were mostly more negative than the measured ones.", "threshold_shift_of_all_cells_V": {"mean": -0.943, "standard_error": 0.091, "cells": 125, "mean_from_the_stack_with_no_layer": -0.665}, "r2SCAN": {"vacuum_step_hafnia_less_silica_eV": -2.102, "slab_gap_eV": 2.412, "highest_filled_state_shares": {"O": 0.94, "Si": 0.06, "Hf": 0.0, "Rb": 0.0, "W": 0.0}, "lowest_empty_state_shares": {"O": 0.38, "Si": 0.0, "Hf": 0.05, "Rb": 0.0, "W": 0.57}, "threshold_shift_V": 0.442, "largest_force_left_eV_per_angstrom": 0.091, "dopants": {"Rb": {"effective_coordination_number": 6.51, "oxygen_bond_angstrom": 3.024, "share_of_its_oxygens_on_Si": 0.5, "share_of_its_oxygens_on_Hf": 0.07}, "W": {"effective_coordination_number": 4.29, "oxygen_bond_angstrom": 1.816, "share_of_its_oxygens_on_Si": 0.12, "share_of_its_oxygens_on_Hf": 0.56}}, "Si_O_Si_bridges": 46, "oxygens_on_one_Si": 4, "O_O_bonds": 0}, "structure_from_the_learned_potentials": {"cell_angstrom": [10.5, 10.5, 30.0], "elements": "O O O O O O Si O O O O Si O Si O O O O O O Si Si O O O Si O O Si Si O O Si O O O Si Si O O O Si O Si O Si O O O O O Si Si Si O O Si Si O Si O Si O Si O O O Si O O O Si O Hf Hf O O Hf O Hf Hf O O Hf O O Hf O O O O O Hf Hf Hf O O O O O O Hf O Hf O O O Hf O Hf O Hf Hf Hf O O Hf O O O O O O Hf O O O O O O O O Hf O O O Hf Hf O O Hf Hf O O O O Rb W Rb W O O O O O O W W O W O O O O W O O O O O O", "tags": "011100101001001010101011100101000010110010110100011001110010010011011101122211221122222221111111222122221222111221111121211112221121122121222111111111111111111111111111111", "positions_angstrom": [[5.513, 0.102, 5.336], [9.616, 0.66, 9.581], [0.416, 6.457, 12.394], [6.664, 7.134, 9.922], [1.048, 9.253, 6.099], [4.401, 6.578, 8.224], [4.34, 3.497, 9.475], [0.268, 1.223, 5.294], [5.602, 1.089, 12.341], [9.171, 1.807, 7.281], [7.974, 6.078, 5.166], [4.202, 1.774, 11.934], [6.774, 4.021, 6.145], [9.333, 6.546, 7.908], [8.069, 0.576, 11.748], [2.059, 8.61, 8.413], [9.472, 8.27, 13.738], [5.366, 3.629, 8.226], [9.226, 6.611, 9.51], [2.837, 3.448, 8.786], [5.311, 7.6, 9.151], [8.251, 4.642, 5.945], [4.588, 4.671, 10.66], [8.855, 8.879, 10.6], [3.725, 5.161, 16.384], [6.03, 10.327, 8.35], [4.247, 4.987, 6.182], [6.329, 0.154, 9.888], [10.263, 1.562, 8.433], [2.593, 8.311, 9.888], [8.074, 7.434, 7.353], [4.642, 2.486, 5.927], [9.298, 1.867, 5.661], [9.106, 3.44, 5.223], [0.179, 0.086, 11.857], [2.879, 0.58, 5.835], [6.533, 10.449, 11.527], [1.584, 5.879, 11.472], [4.71, 0.629, 7.809], [7.489, 8.835, 5.24], [2.954, 0.803, 12.385], [4.408, 0.924, 6.219], [1.858, 6.951, 10.324], [1.694, 0.458, 11.391], [7.22, 0.104, 7.296], [4.172, 4.726, 12.26], [5.75, 8.758, 8.113], [9.016, 5.047, 7.334], [2.831, 7.26, 6.279], [1.63, 1.809, 10.515], [2.163, 9.599, 10.711], [1.318, 0.357, 6.215], [1.547, 7.996, 7.005], [1.52, 3.232, 9.745], [2.902, 5.709, 12.416], [1.311, 4.431, 10.809], [7.268, 7.373, 5.92], [4.265, 6.544, 6.602], [6.298, 9.029, 12.097], [5.257, 3.793, 6.614], [1.049, 0.831, 7.752], [8.171, 7.397, 10.503], [5.643, 7.14, 5.96], [7.098, 10.354, 5.684], [4.384, 2.127, 10.351], [4.18, 8.154, 10.17], [0.276, 7.023, 7.288], [9.312, 10.397, 10.968], [8.316, 6.666, 11.948], [0.181, 3.064, 8.889], [8.124, 0.929, 5.023], [9.484, 6.797, 13.049], [0.591, 1.443, 19.271], [0.391, 1.893, 24.547], [0.392, 7.148, 24.545], [5.644, 3.046, 24.968], [10.476, 9.165, 19.145], [7.706, 3.596, 17.964], [9.145, 8.298, 24.97], [9.142, 9.733, 23.441], [0.79, 1.763, 21.238], [8.923, 9.667, 21.46], [2.136, 8.296, 24.971], [7.391, 7.149, 24.55], [7.391, 0.644, 22.96], [3.891, 0.644, 22.958], [2.142, 4.482, 23.448], [5.642, 8.297, 24.977], [9.142, 5.855, 24.918], [5.854, 2.757, 17.726], [6.057, 7.187, 20.897], [7.456, 3.422, 19.944], [4.074, 6.805, 20.932], [2.16, 5.43, 18.035], [7.475, 8.799, 20.483], [8.69, 1.988, 17.819], [7.395, 3.37, 23.154], [3.892, 5.895, 22.963], [0.395, 5.887, 22.965], [1.858, 7.223, 20.971], [0.393, 3.361, 23.156], [3.891, 7.146, 24.549], [5.639, 0.606, 24.915], [2.14, 9.731, 23.44], [3.313, 2.014, 19.461], [0.392, 8.611, 23.147], [2.144, 5.854, 24.92], [5.643, 4.486, 23.444], [5.481, 4.694, 21.385], [9.536, 0.223, 18.244], [5.672, 7.094, 16.375], [5.641, 9.734, 23.446], [9.145, 4.484, 23.447], [7.322, 5.44, 20.736], [8.678, 7.059, 20.449], [0.657, 5.343, 19.302], [4.125, 0.203, 20.387], [5.908, 9.936, 21.286], [2.14, 3.043, 24.976], [1.294, 9.313, 15.044], [3.892, 3.369, 23.159], [9.313, 5.633, 14.17], [2.086, 3.422, 21.419], [3.974, 3.431, 20.696], [5.355, 1.931, 20.94], [9.14, 0.603, 24.914], [3.892, 8.617, 23.161], [0.391, 0.637, 22.962], [3.587, 5.245, 19.654], [9.196, 4.785, 21.402], [7.39, 5.896, 22.966], [9.354, 1.981, 21.267], [1.854, 8.707, 19.449], [9.142, 3.045, 24.973], [5.64, 5.855, 24.918], [9.798, 0.642, 14.292], [7.392, 1.9, 24.543], [10.489, 6.261, 20.855], [7.391, 8.618, 23.159], [2.14, 0.601, 24.912], [3.891, 1.896, 24.544], [7.472, 1.479, 20.941], [2.132, 10.471, 21.22], [5.119, 5.272, 13.537], [7.249, 8.251, 18.406], [0.772, 5.639, 16.371], [4.413, 8.97, 14.122], [5.218, 1.185, 17.109], [7.778, 2.385, 13.927], [10.09, 9.582, 14.949], [3.463, 1.268, 16.618], [8.431, 7.027, 16.095], [1.968, 3.315, 17.655], [3.886, 8.626, 20.187], [6.565, 5.612, 18.739], [4.993, 3.06, 15.187], [9.56, 5.402, 16.034], [5.12, 4.761, 15.375], [2.292, 7.366, 18.089], [7.083, 6.817, 17.389], [7.821, 0.167, 19.453], [9.213, 3.697, 15.98], [6.178, 0.457, 15.87], [2.656, 10.365, 18.627], [1.973, 1.526, 17.885], [5.232, 0.129, 18.53], [0.684, 0.876, 16.869], [6.756, 4.769, 16.182], [9.245, 9.61, 16.571], [8.781, 5.421, 17.798], [3.909, 3.187, 12.677]]}, "structure_after_r2SCAN": {"cell_angstrom": [10.5, 10.5, 30.0], "elements": "O O O O O O Si O O O O Si O Si O O O O O O Si Si O O O Si O O Si Si O O Si O O O Si Si O O O Si O Si O Si O O O O O Si Si Si O O Si Si O Si O Si O Si O O O Si O O O Si O Hf Hf O O Hf O Hf Hf O O Hf O O Hf O O O O O Hf Hf Hf O O O O O O Hf O Hf O O O Hf O Hf O Hf Hf Hf O O Hf O O O O O O Hf O O O O O O O O Hf O O O Hf Hf O O Hf Hf O O O O Rb W Rb W O O O O O O W W O W O O O O W O O O O O O", "tags": "011100101001001010101011100101000010110010110100011001110010010011011101122211221122222221111111222122221222111221111121211112221121122121222111111111111111111111111111111", "positions_angstrom": [[5.513, 0.102, 5.336], [9.59, 0.635, 9.549], [0.467, 6.428, 12.267], [6.666, 7.109, 9.912], [1.048, 9.253, 6.099], [4.401, 6.578, 8.224], [4.344, 3.471, 9.472], [0.268, 1.223, 5.294], [5.585, 1.013, 12.323], [9.171, 1.807, 7.281], [7.974, 6.078, 5.166], [4.197, 1.711, 11.903], [6.774, 4.021, 6.145], [9.333, 6.546, 7.908], [8.065, 0.535, 11.73], [2.059, 8.61, 8.413], [9.535, 8.06, 13.76], [5.366, 3.629, 8.226], [9.225, 6.588, 9.508], [2.837, 3.448, 8.786], [5.317, 7.597, 9.149], [8.251, 4.642, 5.945], [4.625, 4.619, 10.669], [8.878, 8.842, 10.595], [3.826, 4.736, 16.384], [6.03, 10.327, 8.35], [4.247, 4.987, 6.182], [6.336, 0.152, 9.879], [10.263, 1.562, 8.433], [2.59, 8.228, 9.874], [8.074, 7.434, 7.353], [4.642, 2.486, 5.927], [9.298, 1.867, 5.661], [9.106, 3.44, 5.223], [0.161, 0.093, 11.827], [2.879, 0.58, 5.835], [6.537, 10.404, 11.503], [1.659, 5.787, 11.427], [4.71, 0.629, 7.809], [7.489, 8.835, 5.24], [2.955, 0.723, 12.32], [4.408, 0.924, 6.219], [1.965, 6.784, 10.216], [1.687, 0.365, 11.349], [7.22, 0.104, 7.296], [4.203, 4.649, 12.266], [5.75, 8.758, 8.113], [9.016, 5.047, 7.334], [2.831, 7.26, 6.279], [1.67, 1.673, 10.403], [2.066, 9.416, 10.794], [1.318, 0.357, 6.215], [1.547, 7.996, 7.005], [1.545, 3.151, 9.748], [2.956, 5.668, 12.413], [1.381, 4.293, 10.881], [7.268, 7.373, 5.92], [4.265, 6.544, 6.602], [6.35, 8.964, 12.036], [5.257, 3.793, 6.614], [1.049, 0.831, 7.752], [8.17, 7.368, 10.508], [5.643, 7.14, 5.96], [7.098, 10.354, 5.684], [4.395, 2.089, 10.328], [4.184, 8.166, 10.162], [0.276, 7.023, 7.288], [9.308, 10.373, 10.938], [8.334, 6.594, 11.935], [0.18, 3.052, 8.922], [8.124, 0.929, 5.023], [9.549, 6.631, 12.989], [0.729, 0.998, 19.187], [0.491, 1.434, 24.459], [0.492, 6.689, 24.458], [5.744, 2.587, 24.881], [10.571, 8.702, 19.119], [7.856, 3.15, 17.861], [9.246, 7.839, 24.882], [9.243, 9.274, 23.354], [0.89, 1.305, 21.152], [8.982, 9.237, 21.368], [2.237, 7.836, 24.884], [7.491, 6.69, 24.462], [7.491, 0.185, 22.873], [3.991, 0.185, 22.871], [2.242, 4.023, 23.361], [5.742, 7.838, 24.89], [9.242, 5.396, 24.831], [6.052, 2.227, 17.551], [6.153, 6.725, 20.803], [7.574, 2.954, 19.835], [4.163, 6.355, 20.849], [2.271, 4.999, 17.935], [7.565, 8.325, 20.367], [8.873, 1.563, 17.688], [7.495, 2.911, 23.066], [3.992, 5.436, 22.876], [0.495, 5.428, 22.878], [1.966, 6.771, 20.906], [0.493, 2.902, 23.068], [3.991, 6.687, 24.462], [5.739, 0.147, 24.828], [2.241, 9.272, 23.352], [3.473, 1.57, 19.334], [0.492, 8.152, 23.059], [2.245, 5.394, 24.832], [5.743, 4.027, 23.356], [5.595, 4.225, 21.303], [9.668, -0.203, 18.217], [5.766, 6.558, 16.252], [5.741, 9.275, 23.358], [9.246, 4.025, 23.36], [7.424, 4.968, 20.644], [8.763, 6.6, 20.357], [0.762, 4.886, 19.221], [4.236, -0.258, 20.296], [6.025, 9.486, 21.196], [2.24, 2.584, 24.889], [1.477, 8.872, 14.99], [3.992, 2.91, 23.072], [9.485, 5.387, 14.041], [2.198, 2.945, 21.327], [4.089, 2.974, 20.6], [5.47, 1.47, 20.85], [9.241, 0.144, 24.826], [3.993, 8.158, 23.073], [0.491, 0.178, 22.874], [3.683, 4.783, 19.583], [9.302, 4.338, 21.316], [7.491, 5.437, 22.878], [9.458, 1.52, 21.168], [1.958, 8.265, 19.378], [9.242, 2.586, 24.886], [5.74, 5.396, 24.83], [10.068, 0.355, 14.328], [7.492, 1.441, 24.455], [10.585, 5.814, 20.752], [7.491, 8.158, 23.071], [2.24, 0.142, 24.824], [3.991, 1.437, 24.457], [7.577, 0.994, 20.855], [2.236, 10.034, 21.137], [5.171, 5.135, 13.54], [7.326, 7.774, 18.298], [0.89, 5.284, 16.296], [4.393, 8.572, 13.882], [5.349, 0.653, 17.042], [7.804, 1.849, 14.119], [10.294, 9.277, 14.963], [3.609, 0.856, 16.527], [8.53, 6.631, 16.006], [2.048, 2.868, 17.593], [3.987, 8.182, 20.121], [6.696, 5.138, 18.656], [5.119, 2.814, 15.011], [9.691, 5.037, 15.888], [5.239, 4.491, 15.341], [2.408, 6.927, 18.036], [7.201, 6.33, 17.286], [7.922, -0.284, 19.337], [9.394, 3.329, 15.814], [6.248, -0.084, 15.77], [2.777, 9.918, 18.556], [2.118, 1.082, 17.788], [5.359, -0.4, 18.464], [0.851, 0.388, 16.779], [6.908, 4.342, 16.134], [9.38, 9.204, 16.554], [8.888, 5.011, 17.667], [3.862, 3.116, 12.646]]}, "run_times": ["melt and quench of 2 cells with the learned potential PET-MAD, 64 runs (171 atoms): 2,789 to 5,677 s each on 4 vCPUs (AMD EPYC, Intel Xeon).", "r²SCAN relaxation, 128 runs (171 atoms): 146 to 1,477 s each on 16 vCPUs (AMD EPYC, Intel Xeon).", "HSE06 single point, 4 runs (171 atoms): 483 to 1,180 s each on 16 vCPUs (AMD EPYC, Intel Xeon)."]}